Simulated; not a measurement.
{"formula": "MgCu2", "space_group": "Fd-3m", "property": "surface energy and work function", "of": {"face": "(1 1 1)", "termination": "half a plane of Cu, with Mg at 0.50 Å beneath it as cut"}, "method": {"name": "r²SCAN on a slab", "program": "dft", "known_error": "In our r²SCAN tests, work functions were 0.2 eV too low on average and up to 0.7 (37 faces of 16 crystals), and five elements' mean surface energies within 21% of measurement; compounds' are untested."}, "notes": ["The surface stress is rough: in our test on one face of a metal, it went from 0.8 to 1.9 N/m with the mesh and the thickness.", "The cut leaves half of one plane on each side, and a face that ends in a whole plane can have very different values.", "The cut breaks 42.9 Mg–Cu (2.88 Å), 14.3 Cu–Cu (2.46 Å) and 14.3 Mg–Mg (3.01 Å) bonds per nm², for the two new faces together.", "The slab is bare and stoichiometric. A learned potential (PET-OMat) chose its cut and starting positions, from which r²SCAN relaxed it. A reconstruction may have been missed, and no other thickness was tried."], "values": {"surface_energy_J_per_m2": 1.46, "work_function_eV": 3.53, "tensile_surface_stress_averaged_over_directions_N_per_m": 1.2, "outer_atoms_move_out_from_slab_middle_A": {"Cu": -0.12}}, "structure": {"origin_choice": 2, "cell": {"a": 6.958}, "sites": [["Mg", "8a", 0.125, 0.125, 0.125], ["Cu", "16d", 0.5, 0.5, 0.5]], "relaxed_in": "r²SCAN", "starting_structure": "a measured one from the Crystallography Open Database", "slab": {"atoms": 48, "thickness_A": 16.1, "surface_cell": {"a": 4.92, "b": 8.52, "gamma": 90.0}}}, "ground_state": {"method": "r²SCAN", "program": "dft", "energy_above_hull_meV_per_atom": 0, "magnetic_order": "none"}, "notes_on_the_results": {"notes": ["Another cut of this face gives 1.41 J/m², as the mean of its two sides.", "Another cut of this face gives 1.43 J/m², as the mean of its two sides."]}, "run_times": {"this_property": ["The learned potential PET-OMat, first guess at the structure, which DFT may not use (6 atoms): 11 s on 4 vCPUs (AMD EPYC).", "The learned potential PET-OMat, screening and relaxations of candidate slabs, 3 runs (at most 112 atoms): from 37 s (1 face) to 1.7 min (7 faces) on 16 vCPUs (Intel Xeon), summing to 3.1 min.", "r²SCAN relaxation in a fixed cell, 8 runs (cell with vacuum, 4 steps): from 23 s (24 atoms, 64 k-points) to 1.9 min (48 atoms, 40 k-points) on 16 vCPUs, summing to 8.8 min.", "r²SCAN single point, 11 runs: from 24 s (12 atoms, 1,216 k-points) to 2.7 min (48 atoms, 77 k-points, cell with vacuum) on 16 vCPUs, summing to 11 min.", "r²SCAN single point, 3 runs (6 atoms): from 41 s (2,057 k-points) to 76 s (2,376 k-points) on 4 vCPUs (AMD EPYC), summing to 2.7 min.", "Together these used 6.3 vCPU-hours.", "These runs were for 8 cuts of its faces together."]}}